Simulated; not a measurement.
{"step": "SiBrCl2* → SiCl2* + Br*", "face": "C54-TiSi₂(111)", "about": "Part of a network of reactions for the thermal atomic layer deposition of TiSi2 on itself. The slab was cut from the crystal at rev-vdW-DF2's lattice (a = 4.805, b = 8.267, c = 8.541 Å), and is 6.9 Å thick, with its lowest 42% of atoms held and Si outermost. In rev-vdW-DF2 it had the lowest surface energy of 26 endings of 9 low-index faces that aren't polar, each in its smallest cell, at chemical potentials midway between those of the film's equilibria with its two neighbouring solids. In rev-vdW-DF2's tests of this slab with Cl, CO and an adatom, a finer k-mesh than the energies' moved an energy of adsorption by up to 0.01 eV (1.1%), a wider cell (where the site was the same) by 0.006 eV (0.5%), and more held layers by 0.04 eV (3.5%), where the percentages are of those energies' mean size. The film is taken to be this form of the crystal, though it may grow in another, or be amorphous.", "method": "Plane-wave PAW DFT in our DFT code. rev-vdW-DF2 made the structures and vibrations, from starts that learned potentials proposed, and r²SCAN+rVV10, optB88-vdW and RPBE are single points on those structures. optB88-vdW is close kin to rev-vdW-DF2, so their agreement shows little, and RPBE has no dispersion, so it binds large fragments too weakly. A star marks what is adsorbed. Each fragment is alone in its cell on a clean face, where a film that grows is crowded and rough. Energies are electronic, with no zero-point energy unless they say so. The slab is Ti24Si48, with its lowest 30 atoms held, in a cell of 1.36 nm² by 22.5 Å, with a dipole correction. Its k-mesh is 2×2 shifted for structures and 3×3 for energies, which are extrapolated from a Gaussian smearing of 0.2 eV. Each energy had a search for lower electronic states. rev-vdW-DF2's also tested for a magnet, and the other methods have spin only where it found one. Wavenumbers are with the slab held still, so by the reduced mass the stretch of a bond to one of its atoms is too low, by up to about half where that atom is much the lighter. Reactants and products are each at their lowest found, and apart, from runs that aren't among those timed here. Atoms count as bonded within 1.22 times the sum of their covalent radii plus 0.1 Å, and hollows of different stacking aren't told apart.", "search": "The learned potential PET-MAD began 18 scans and 40 guesses with the bonds half made, and refined the lowest, which it also tried at 24 other places. Another learned potential climbed from 32 copies of the lowest tops. DFT tried 4 of the lowest paths, and a lower one may exist. Moves between sites and conformers are taken to be faster than the step. One calculator jumped between all these structures, which is the likely cause of any warning on its trajectory's energy.", "known_errors": ["Against 15 barriers of small molecules on Ru, Rh, Ir and NiAl, derived from measurements (three are those of functionals that match molecular beams, one of them RPBE), the mean absolute error was 0.41 eV (46% of the mean size) in rev-vdW-DF2, 0.50 (55%) in r²SCAN+rVV10, 0.35 (39%) in optB88-vdW and 0.16 (18%) in RPBE. On average rev-vdW-DF2 put the 7 from the gas 0.56 eV (77%) too low, the 5 splittings on the surface 0.29 eV (31%) too low and the 3 recombinations 0.28 eV (22%) too high. In rev-vdW-DF2, 29 differences between them of over 0.2 eV (0.87 on average) were 58% off, and 86% had the right sign. So rev-vdW-DF2 missed our pass mark (0.2 eV and 25%, with differences under 50% off and 85% right in sign). RPBE met it. Trends between faces are barely tested. No measured case had a halogen, a precursor or a large ligand, or was on Mo or a silicide.", "A random 162 steps were searched again on PET-MAD alone, about three times as hard and from another seed. In rev-vdW-DF2 its top was over 0.1 eV lower (about 14% of a typical barrier) in 24, and that much higher in 11. Only 10 of the lower ones were converged saddles that lead to the products, and those were at most 0.5 eV lower.", "As a test of the program alone, VASP made r²SCAN+rVV10 single points on the same structures for 1099 steps of smaller fragments without spin. Its barriers differed from our DFT code's by a mean 0.004 eV (0.6% of their mean size), and by at most 0.03."], "outcome": "The top is a saddle that was converged on DFT's forces, with a negative curvature along its mode. DFT relaxations from its two sides gave the structures before and after it. Those could stop at 0.05 eV/Å, so either may be a shelf and no true minimum.", "top_above_the_reactants_eV": {"rev-vdW-DF2": 0.12, "r²SCAN+rVV10": 0.13, "optB88-vdW": 0.13, "RPBE": 0.05, "range": "0.08 eV, 74% of their mean size (0.01 eV without RPBE)"}, "reaction_energy_eV": {"rev-vdW-DF2": -0.04, "r²SCAN+rVV10": -0.04, "optB88-vdW": 0.01, "RPBE": -0.03, "range": "0.05 eV, of values near zero (0.05 eV without RPBE)", "signs": "too near zero to tell"}, "rates": {"about": "By transition-state theory, at kT/h over the highest in free energy of the top and the two sides, with no tunnelling, diffusion or count of equivalent paths. Where two fragments meet, a constant is per site, and is to be multiplied by both coverages. The adsorbate's atoms vibrate harmonically on a rigid slab, with imaginary modes and those under 50 cm⁻¹ raised to that, which understates the entropy of what is loosely bound.", "°C": [200, 300, 400], "forward": {"rev-vdW-DF2_zero_point_change_to_the_top_eV": -0.01, "rev-vdW-DF2_prefactor_over_the_top_at_300_°C_per_s": "2.9e+12", "log10_rate_constant_per_s": {"rev-vdW-DF2": [11.2, 11.4, 11.6], "r²SCAN+rVV10": [11.2, 11.4, 11.6], "optB88-vdW": [11.2, 11.4, 11.6], "RPBE": [12.0, 12.1, 12.1], "range": [0.8, 0.7, 0.5], "range_without_RPBE": [0.0, 0.0, 0.0]}}, "backward": {"rev-vdW-DF2_zero_point_change_to_the_top_eV": 0.0, "rev-vdW-DF2_prefactor_over_the_top_at_300_°C_per_s": "1.1e+12", "log10_rate_constant_per_s": {"rev-vdW-DF2": [10.3, 10.6, 10.8], "r²SCAN+rVV10": [10.2, 10.5, 10.7], "optB88-vdW": [10.7, 11.0, 11.1], "RPBE": [11.1, 11.3, 11.4], "range": [0.9, 0.8, 0.7], "range_without_RPBE": [0.5, 0.5, 0.4]}}}, "in_rev-vdW-DF2": {"apart": {"SiBrCl2*": "Si to 1 Si and 1 Ti", "Br*": "Br to 1 Si and 1 Ti", "SiCl2*": "Si to 2 Si and 1 Ti"}, "along_the_path": {"before": {"eV_against_the_top_on_the_structures_mesh": -0.12, "parting_Si2–Br4_Å": 2.38, "bonded": "Si to 1 Si and 1 Ti; Br to 1 Si"}, "top": {"eV_against_the_top_on_the_structures_mesh": 0.0, "parting_Si2–Br4_Å": 3.11, "bonded": "Si to 1 Si and 1 Ti; Br to 1 Si"}, "after": {"eV_against_the_top_on_the_structures_mesh": -0.08, "parting_Si2–Br4_Å": 4.32, "bonded": "Si to 1 Si and 1 Ti; Br to 1 Si and 1 Ti"}}, "at_the_top": {"bonds_to_the_slab_Å": {"Si2–Ti(s)": [2.48], "Si2–Si(s)": [2.6], "Br4–Si(s)": [2.37]}, "own_bonds_Å": {"Cl1–Si2": 2.09, "Si2–Cl3": 2.08}, "bader_charge_e": -0.75, "bader_charges_e": {"Cl1": -0.73, "Si2": 1.29, "Cl3": -0.73, "Br4": -0.59}, "work_function_eV": {"clean": 4.68, "with_it": 5.12}, "d_band_centre_of_the_bonded_atoms_when_clean_eV": 1.13, "largest_move_of_a_slab_atom_Å": 0.24, "wavenumbers_cm-1": "28i 30 38 60 87 114 124 148 188 228 488 503", "structure_Å": "Cl1 0.00 0.00 2.73; Si2 1.39 -0.92 1.47; Cl3 2.26 -2.37 2.69; Br4 3.35 1.29 2.43; Ti(s) 1.48 -0.58 -0.98; Si(s) -0.19 -2.34 -0.02; Si(s) 2.78 1.43 0.14"}}, "run_times": ["a search for a fragment's poses with the learned potential PET-MAD (76 atoms): 382 s on 16 vCPUs (AMD EPYC).", "a search for a step's saddles with the learned potential PET-MAD (76 atoms): 264 s on 16 vCPUs (AMD EPYC).", "rev-vdW-DF2 search for a saddle and its ends in our DFT code, with the learned potential PET-MAD choosing the steps, 2 runs (76 atoms): 275 to 682 s each on 16 vCPUs (AMD EPYC).", "rev-vdW-DF2 relaxation of a slab in our DFT code (72 atoms): 25 s on 16 vCPUs (AMD EPYC).", "rev-vdW-DF2 single point on a slab in our DFT code, with a search for lower electronic states, 3 runs (72 to 76 atoms): 15 to 208 s each on 16 vCPUs (AMD EPYC).", "r²SCAN+rVV10 single point on a slab in our DFT code, with a search for lower electronic states, 2 runs (72 to 76 atoms): 68 to 99 s each on 16 vCPUs (AMD EPYC).", "optB88-vdW single point on a slab in our DFT code, with a search for lower electronic states, 2 runs (72 to 76 atoms): 23 to 49 s each on 16 vCPUs (AMD EPYC).", "RPBE single point on a slab in our DFT code, with a search for lower electronic states, 2 runs (72 to 76 atoms): 31 to 37 s each on 16 vCPUs (AMD EPYC).", "searches for saddles and their ends with a learned potential, and not DFT (76 atoms): 10 s on one shared H100.", "rev-vdW-DF2 force constants of an adsorbate by finite differences in our DFT code (76 atoms): 347 s on 16 vCPUs (AMD EPYC)."]}